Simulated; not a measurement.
{"formula": "YAuAl4", "space_group": "Cmcm", "property": "Bader charges", "method": {"name": "r²SCAN, with Bader's analysis of the density", "program": "our DFT code", "known_error": "In our tests on over 100 crystals, our DFT code's and VASP's mean charges of an element differed by 0.01 e in the median, and by about 0.3 e at most, in perchlorates, where our DFT code's match a calculation with all the electrons."}, "notes": ["Sites are numbered by element in the order of the structure's list, and are given only where an element's atoms differ by 0.05 e or more.", "A Bader charge is not an oxidation state: in a salt it's usually smaller, and in an alloy it also counts how the atoms share the space.", "Our own script averages the atoms' charges, and gives any maximum of the density on a bond between two like atoms of a non-metal or metalloid to those atoms.", "Electrons between the atoms, as in an electride, count as an atom's unless the density has a maximum there.", "The values leave out spin–orbit coupling."], "values": {"mean_charges_e": {"Y": 1.51, "Au": -3.67, "Al": 0.54}, "charges_of_unlike_sites_e": {"Al1": -0.26, "Al2": 0.21, "Al3": 1.1}, "mean_basin_volumes_Å3": {"Y": 16.4, "Au": 34.9, "Al": 15.3}}, "structure": {"cell": {"a": 4.185, "b": 15.737, "c": 6.826}, "sites": [["Y", "4c", 0, 0.3872, 0.25], ["Au", "4c", 0, 0.7313, 0.25], ["Al", "4a", 0, 0, 0], ["Al", "4c", 0, 0.571, 0.25], ["Al", "8f", 0, 0.1758, 0.0538]], "relaxed_in": "r²SCAN", "starting_structure": "a calculated one from the Alexandria database"}, "ground_state": {"method": "r²SCAN", "program": "our DFT code", "energy_above_hull_meV_per_atom": 72, "magnetic_order": "none"}, "run_times": {"this_property": ["Our DFT code, r²SCAN single point with Bader charges (12 atoms, 384 k-points): 31 s on 4 vCPUs (Intel Xeon)."]}}